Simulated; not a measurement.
{"formula": "C20H24N2O6S2", "space_group": "P-1", "property": "refractive index and optical absorption", "method": {"name": "r²SCAN+rVV10 by independent particles, moved to HSE06's gap, without excitons, local fields, phonons or spin–orbit coupling", "program": "dft", "known_error": "In our tests on three crystals of molecules or rare-gas atoms the refractive index was 6 to 9% too high, partly because their relaxed cells are denser than the measured ones."}, "notes": ["Local fields, which are strong in a molecule or a molecular ion, would lower the index most along its bonds, and can halve the birefringence, though they hardly changed a carbonate's.", "The onsets rest on HSE06's gap, which is too narrow in such crystals, and leave out excitons, which lower a real edge and so take back much of that error, or reverse it. In our two tests, that gap lay 0.3 and 0.4 eV above the measured edge of absorption.", "Coordinates of k are in the reciprocal axes of the conventional cell.", "The remaining notes are on the crystal's structure and ground state.", "In a crystal of molecules, the gap in r²SCAN+rVV10 was typically 35 to 45% narrower than by G₀W₀ in our tests."], "values": {"refractive_index_at_long_wavelengths": 1.73, "electronic_permittivity": 2.98, "refractive_index_at_589_nm": 1.76, "refractive_index_at_589_nm_by_polarisation": {"at 35° from b": 1.62, "at 25° from a": 1.8, "at 29° from c": 1.86}, "birefringence_at_long_wavelengths": 0.212, "birefringence_at_589_nm": 0.239, "abbe_number": 30, "onset_of_direct_absorption_at_1_per_μm_eV": 5.1, "onset_above_band_gap_eV": 0.24, "onset_of_direct_absorption_at_10_per_μm_eV": 5.2, "direct_absorption_at_589_nm_per_μm": 0, "efficiency_of_an_ideal_solar_cell_0.5_μm_thick_by_direct_absorption_percent": 0.0}, "structure": {"cell": {"a": 5.834, "b": 8.524, "c": 9.868, "alpha": 90.05, "beta": 92.14, "gamma": 96.8}, "sites": [["C", "2i", 0.1183, 0.3002, 0.0322], ["C", "2i", 0.1053, 0.8804, 0.179], ["C", "2i", 0.1132, 0.4809, 0.5333], ["C", "2i", 0.1076, 0.7726, 0.9552], ["C", "2i", 0.1216, 0.1869, 0.8067], ["C", "2i", 0.2305, 0.278, 0.912], ["C", "2i", 0.2213, 0.8612, 0.0607], ["C", "2i", 0.236, 0.4024, 0.1434], ["C", "2i", 0.2817, 0.6284, 0.568], ["C", "2i", 0.3344, 0.7261, 0.4434], ["H", "2i", 0.0808, 0.4167, 0.628], ["H", "2i", 0.1446, 0.8952, 0.5204], ["H", "2i", 0.1754, 0.3634, 0.2422], ["H", "2i", 0.196, 0.4026, 0.4678], ["H", "2i", 0.1965, 0.7602, 0.8619], ["H", "2i", 0.2141, 0.1695, 0.7158], ["H", "2i", 0.2012, 0.525, 0.1307], ["H", "2i", 0.2111, 0.6994, 0.6446], ["H", "2i", 0.4062, 0.3319, 0.8999], ["H", "2i", 0.3981, 0.9139, 0.0528], ["H", "2i", 0.4231, 0.402, 0.144], ["H", "2i", 0.4435, 0.5919, 0.609], ["O", "2i", 0.1, 0.1065, 0.3594], ["O", "2i", 0.4379, 0.6828, 0.3478], ["O", "2i", 0.4769, 0.0475, 0.2763], ["N", "2i", 0.2468, 0.8698, 0.4434], ["S", "2i", 0.2457, 0.9926, 0.3127]], "relaxed_in": "r²SCAN+rVV10", "starting_structure": "a measured one from the Crystallography Open Database"}, "ground_state": {"method": "r²SCAN+rVV10", "program": "dft", "energy_above_hull_meV_per_atom": 187, "magnetic_order": "none"}, "notes_on_the_results": {"notes": ["Every transition is moved up by 0.82 eV, which makes the least direct gap 4.86 eV, as in HSE06. That is also its band gap.", "The transition across r²SCAN+rVV10's least direct gap, at the zone-boundary point k = (0.5, 0, 0), is forbidden or nearly so: its Kane energy 2|p|²/m is under 0.01 eV. The first transition at that point whose mean Kane energy is 1 eV or more lies 0.39 eV higher.", "Some polarisation reaches 1 per μm at 5.04 eV, and at 5.22 eV all of them do, a spread of 0.18 eV. The first polarisation lies at 37° from c and the last at 29° from b, 73° apart.", "Up to 12 eV, the mean ε₂, smoothed by 0.1 eV, has peaks of 4.4 at 5.4 eV, 3.1 at 6.1 eV and 1.4 at 7.3 eV.", "The remaining notes are on the crystal's structure and ground state.", "Its volume ends 8% smaller than in the measured structure from which it began. The calculation leaves out thermal and zero-point expansion."]}, "run_times": {"this_property": ["HSE06 single point with band energies (54 atoms, 12 k-points, bands at 4 k-points): 16 s on 16 vCPUs (AMD EPYC).", "r²SCAN+rVV10 single point with independent-particle optics (54 atoms, 40 k-points, 204 bands, k·p interpolation between the k-points): 39 s on 16 vCPUs (AMD EPYC).", "r²SCAN+rVV10 single point with independent-particle optics (54 atoms, 40 k-points, 1 k-point for the optics, 79 empty bands): 23 s on 16 vCPUs (AMD EPYC).", "Together these used 21 vCPU-minutes."]}}